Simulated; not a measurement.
{"formula": "Bi2Te3", "space_group": "R-3m", "property": "a dopant's or impurity's charge states, levels and formation energy", "of": {"defect": "Li on Bi's site"}, "series": ["Guests on Bi's site in Bi2Te3 (R-3m)", "Li on Bi's site in different crystals"], "results": {"r²SCAN+rVV10": {"method": {"name": "r²SCAN+rVV10 supercell at one k-point, searched from several starting structures in PBEsol, corrected for its size, and set against HSE06's band edges, with the energies of the states that are stable or nearly so from a larger supercell of 95 atoms at four k-points", "program": "VASP 6.6.1 for the supercells and the alignment of the band edges, and our DFT code for the host's permittivities, gap in HSE06 and competing phases, with our own scripts for the search, the relaxations and the size correction", "known_error": "As it's run here, against 16 measured levels of s and p elements on a site (12 in Si or Ge), this method was 0.09 eV off on average, or 7% of the gap (34% at worst), where guessing mid-gap is 31% off. That passed our mark. It gave no value for 2 more. For impurities of all sorts it missed our pass mark in Ge, since it lacked over a fifth of the levels and it often mistook the change from one guest to another: 29 levels were 24% of the gap off on average, and mostly too high. The tests of the method as it's run here weren't blind: the calculation, and our rules for which values count, were refined after results on those cases had been seen, though nothing was fitted to them. Formation energies were checked only for 8 interstitial 3d metals in Si, and were 0.43 eV (16%) from measured ones on average, and mostly too low.", "formation_energies": "They are VASP's, all raised by 0.01 eV, which is our DFT code's difference from it on single points at a charge of −2, each with its own elements. That is because VASP's PAW files here are lighter."}, "values": {"host_band_gap_in_HSE06_eV": 0.84, "stable_charges": [0, -1, -2], "further_charges_may_be_stable": true, "transition_levels": [{"charges": "0/-1", "rests_on": "a hydrogen-like model with r²SCAN's band mass", "above_valence_band_eV": 0.0, "below_conduction_band_eV": 0.84, "kind": "shallow acceptor"}, {"charges": "-1/-2", "rests_on": "a hydrogen-like model with r²SCAN's band mass", "above_valence_band_eV": 0.0, "below_conduction_band_eV": 0.84, "kind": "shallow acceptor"}], "formation_energy_with_fermi_level_at_valence_band_top_eV": {"0": 1.18, "-1": 1.18, "-2": 1.19}, "formation_energy_with_fermi_level_in_mid_gap_eV": 0.34, "growth_for_these_energies": {"favours_the_defect": "most", "chemical_potentials_from_elements_at_0_K_eV": {"Li": -1.77, "Bi": -0.67}, "in_equilibrium_with": ["elemental Te", "solid Li₂Te from the Materials Project"]}}, "bader_charges": {"method": "Bader's partition of r²SCAN+rVV10's density in our DFT code, on VASP's structures and spins, in units of e. They are usually much smaller than formal charges.", "by_the_cell's_charge": {"−2": {"guest": 0.89, "atom_that_it_replaces": 0.74, "nearest_neighbours": [{"element": "Te", "count": 6, "mean_charge": -0.67, "in_the_perfect_crystal": -0.54}]}}}, "second_code": {"method": "Our DFT code repeated the stable states in r²SCAN+rVV10 as single points on VASP's structures and spins, with its own PAW files and its own energies of the elements. It then searched each for a lower electronic state, with the spin free and the atoms held. The structures, the band edges, any change in a larger supercell and any hydrogen-like estimate are taken from the first calculation, so those aren't checked.", "formation_energy_from_the_elements_in_mid_gap": {"VASP_eV": -0.77, "dft_eV": -0.75, "difference_as_percent": 2.0}, "search_by_charge": {"−2": "It found no state more than 0.05 eV lower."}}}, "HSE06": {"method": {"name": "HSE06 supercell at one k-point, with the atoms relaxed from where r²SCAN+rVV10 left them after a search in PBEsol, and corrected for its size, with r²SCAN+rVV10's changes of energy in a larger supercell of 95 atoms at four k-points", "program": "Our DFT code, after the semilocal runs in VASP 6.6.1, with our own scripts for the search, the relaxations and the size correction", "known_error": "As it's run here, against 18 measured levels of s and p elements on a site (13 in Si or Ge), this method was 0.08 eV off on average, or 9% of the gap (36% at worst), and mostly too high, where guessing mid-gap is 32% off. That passed our mark. For impurities of all sorts it missed our pass mark in Ge, since it lacked over a fifth of the levels and it often mistook the change from one guest to another: 30 levels were 24% of the gap off on average, and mostly too high. The tests of the method as it's run here weren't blind: the calculation, and our rules for which values count, were refined after results on those cases had been seen, though nothing was fitted to them."}, "values": {"host_band_gap_eV": 0.86, "stable_charges": null, "transition_levels": [{"charges": "0/-2", "above_valence_band_eV": null, "below_conduction_band_eV": null}]}}, "DD-RSH-CAM": {"method": {"name": "DD-RSH-CAM supercell at one k-point, with the atoms relaxed from where r²SCAN+rVV10 left them after a search in PBEsol, and corrected for its size, with r²SCAN+rVV10's changes of energy in a larger supercell of 95 atoms at four k-points", "program": "Our DFT code, after the semilocal runs in VASP 6.6.1, with our own scripts for the search, the relaxations and the size correction", "known_error": "As it's run here, against 16 measured levels of s and p elements on a site (13 in Si or Ge), this method was 0.10 eV off on average, or 10% of the gap (42% at worst), and mostly too high, where guessing mid-gap is 31% off. That passed our mark. It gave no value for 2 more. For impurities of all sorts it missed our pass mark in Ge, since it lacked over a fifth of the levels and it often mistook the change from one guest to another: 30 levels were 23% of the gap off on average, and mostly too high. The tests of the method as it's run here weren't blind: the calculation, and our rules for which values count, were refined after results on those cases had been seen, though nothing was fitted to them."}, "values": {"host_band_gap_eV": 0.7, "stable_charges": [0, -1, -2], "further_charges_may_be_stable": true, "transition_levels": [{"charges": "0/-1", "rests_on": "a hydrogen-like model with r²SCAN's band mass", "above_valence_band_eV": 0.0, "below_conduction_band_eV": 0.7, "kind": "shallow acceptor"}, {"charges": "-1/-2", "rests_on": "a hydrogen-like model with r²SCAN's band mass", "above_valence_band_eV": 0.0, "below_conduction_band_eV": 0.7, "kind": "shallow acceptor"}]}}}, "agreement": "The functionals r²SCAN+rVV10 and DD-RSH-CAM agree that this defect can turn negative (an acceptor level), and that it is stable at a charge of 0, −1 and −2. A level counts here however deep it is, and needn't dope the crystal. Further charges may be stable in each. The defect has no settled list of charges in HSE06. Of the levels that can be compared, (0/−1) differs most: r²SCAN+rVV10 and DD-RSH-CAM make it shallow by the same hydrogen-like model, and differ by under 1% of the gap. Levels that aren't settled in HSE06 are left out of this comparison, and may differ more. These results aren't independent: the hybrids start from r²SCAN+rVV10's structures and spins, or from each other's, and try no other charge, and r²SCAN+rVV10 takes HSE06's band edges.", "formation_energy_from_the_elements_in_mid_gap": {"about": "The guest comes from its element at 0 K, and any atom that it replaces returns to its own, so no compound limits their chemical potentials. The Fermi level is in the middle of HSE06's gap, and each method has its own lowest charge there. The elements have r²SCAN's structures and magnetic orders in each method, but for weak moments and moves worth under 0.05 eV, and any change that r²SCAN found in a larger supercell is added in each. Unless it's noted otherwise, the r²SCAN and rev-vdW-DF2 values are VASP's, shifted by our DFT code's difference from it on single points in r²SCAN. The HSE06 value comes from the same code and supercells as its levels, with no dispersion forces. The rev-vdW-DF2 value comes from single points in VASP on r²SCAN's structures and spins, at each charge within 0.5 eV of the lowest in r²SCAN. HSE06's and rev-vdW-DF2's formation energies haven't been checked against measurements.", "r²SCAN+rVV10": {"program": "VASP, shifted towards our DFT code", "charge": -2, "energy_eV": -0.75}, "HSE06": {"no_value": "It isn't settled in this method."}, "rev-vdW-DF2": {"program": "VASP, shifted towards our DFT code", "charge": -2, "energy_eV": -0.57}, "agreement": {"on_the_sign": "they agree", "spread_eV": 0.18, "spread_as_percent_of_the_mean_size": 27}}, "explaining_quantities": {"about": "These are for the first supercell, and the charges that came out stable, except those whose energy is only an estimate. Each functional relaxes from the last one's structure, and stops once it's predicted to gain under 8 meV more (16 in r²SCAN, after its first step), so distances may be a few hundredths of an Å off its own minimum, or still the last one's. One k-point can split bonds that should be equal, by as much as 6% for a soft centre in a narrow gap, and so a splitting of that size doesn't show a real distortion. A guest's move off its site may be false too. Orbitals are Kohn–Sham ones at the supercell's one k-point, which misses the band edges, and count from that functional's own valence-band top with no correction for the cell's charge, so they aren't transition levels. The nearest atoms needn't all be bonded.", "host_band_edges_on_r²SCAN+rVV10's_structure_with_the_mean_potentials_aligned": {"r²SCAN+rVV10": {"valence_band_top_eV": 0.0, "conduction_band_bottom_eV": 0.66}, "HSE06": {"valence_band_top_eV": -0.18, "conduction_band_bottom_eV": 0.66}}, "host_static_permittivity_in_r²SCAN_principal_values": [23.5, 102.9, 102.9], "r²SCAN+rVV10": {"moments_and_shares": "within VASP's atomic spheres", "nearest_atoms_of_the_replaced_atom_Å": {"Te": [3.05, 3.08, 3.11, 3.25, 3.27, 3.28]}, "by_charge": {"-2": {"no_atom_moved_in_this_functional": true, "nearest_atoms_Å": {"Te": [2.94, 2.95, 2.97, 3.21, 3.29, 3.3]}, "guest_off_its_site_Å": 0.04, "largest_move_of_a_host_atom_Å": 0.13, "the_cell's_moment_μB": 0, "highest_filled_orbital": {"eV": -0.27, "percent_on_the_guest": 0}, "lowest_empty_orbital": {"eV": 1.19, "percent_on_the_guest": 0}}}}, "HSE06": {"moments_and_shares": "Hirshfeld's and Voronoi's, in our DFT code", "nearest_atoms_of_the_replaced_atom_Å": {"Te": [3.05, 3.07, 3.09, 3.25, 3.27, 3.27]}, "by_charge": {"0": {"is_settled": false, "nearest_atoms_Å": {"Te": [2.88, 2.88, 2.89, 3.2, 3.31], "Bi": [3.93]}, "guest_off_its_site_Å": 0.48, "largest_move_of_a_host_atom_Å": 0.71, "the_cell's_moment_μB": 0, "highest_filled_orbital": {"eV": -0.27, "percent_on_the_guest": 1}, "lowest_empty_orbital": {"eV": 1.04, "percent_on_the_guest": 2}}, "-2": {"is_settled": false, "nearest_atoms_Å": {"Te": [2.93, 2.94, 2.95, 3.21, 3.29, 3.3]}, "guest_off_its_site_Å": 0.05, "largest_move_of_a_host_atom_Å": 0.13, "the_cell's_moment_μB": 0, "highest_filled_orbital": {"eV": -0.27, "percent_on_the_guest": 1}, "lowest_empty_orbital": {"eV": 1.48, "percent_on_the_guest": 0}}}}, "DD-RSH-CAM": {"moments_and_shares": "Hirshfeld's and Voronoi's, in our DFT code", "nearest_atoms_of_the_replaced_atom_Å": {"Te": [3.05, 3.08, 3.11, 3.25, 3.27, 3.28]}, "by_charge": {"-2": {"no_atom_moved_in_this_functional": true, "nearest_atoms_Å": {"Te": [2.94, 2.95, 2.97, 3.21, 3.29, 3.3]}, "guest_off_its_site_Å": 0.04, "largest_move_of_a_host_atom_Å": 0.13, "the_cell's_moment_μB": 0, "highest_filled_orbital": {"eV": -0.29, "percent_on_the_guest": 1}, "lowest_empty_orbital": {"eV": 1.3, "percent_on_the_guest": 0}}}}}, "structure": {"host": {"relaxed_in": "r²SCAN+rVV10", "relaxed_by": "our DFT code", "cell": {"a": 4.395, "c": 31.38}, "sites": [["Bi", "6c", 0, 0, 0.3984], ["Te", "3a", 0, 0, 0], ["Te", "6c", 0, 0, 0.2137]], "starting_structure": "a measured one from the Crystallography Open Database"}, "defect_in_r²SCAN+rVV10": {"supercell_vectors_Å": [[-10.987, 3.806, 0.0], [-2.197, 6.344, -10.46], [-2.197, -8.881, -10.46]], "the_16_nearest_atoms_from_the_guest_by_charge_Å": {"-2": [["Te", -0.04, 2.43, 1.66], ["Te", 2.12, -1.27, 1.62], ["Te", -2.16, -1.27, 1.6], ["Te", -0.03, -2.44, -2.09], ["Te", 2.17, 1.31, -2.09], ["Te", -2.18, 1.29, -2.12], ["Bi", 2.1, 3.75, 0.0], ["Bi", -2.19, -3.72, -0.04], ["Bi", 2.19, -3.73, -0.03], ["Bi", 4.32, -0.03, -0.02], ["Bi", -4.33, -0.02, -0.03], ["Bi", -2.18, 3.76, 0.01], ["Bi", -2.18, -1.22, -4.14], ["Bi", 2.22, -1.22, -4.14], ["Bi", -0.01, 2.57, -4.14], ["Te", 0.02, -2.46, 4.54]]}}}, "notes": {"on all the methods": ["Charges from 0 to −2 were calculated, in a supercell of 50 atoms whose images lie 11.6 Å apart. There, at one mean-value k-point, away from Γ, VASP relaxed 38 defect structures with PBEsol, and then, with r²SCAN+rVV10, the best at each charge that the defect held. A relaxation stops, often at its first step in the second functional, once it is predicted to gain under 4 meV more in the first or 8 meV in the second (16 after its first step), and that gain is counted. One that runs out of steps may have up to 50 meV left. The size correction (after Kumagai and Oba) uses a static permittivity of 23 to 103 by axis. Of the structures in PBEsol, 16 began from random distortions, at charges of 0 and −2, and eight of these came to no usable end. Where PBEsol left other forms near the best there, the lowest few were relaxed in r²SCAN+rVV10 too. Last, one in PBEsol began from the best structure of a nearby charge. That stage, with its finds carried to nearby charges, lowered the first supercell's own state by 0.47 eV at 0.", "No run was made at a positive charge, since the search stops where PBEsol shows no level of the defect's own for more holes, so such a state isn't ruled out.", "Only the nearest neighbours are listed, so longer bonds may be left out.", "Every value leaves out spin–orbit coupling, which in r²SCAN+rVV10 narrows the host's gap by 0.60 eV (88%).", "The host was relaxed with its symmetry kept. On a coarser k-mesh that both codes took, VASP's gap with the supercell's PAW files differs from our DFT code's in HSE06 by −0.060 eV (−7.1%), and in DD-RSH-CAM by −0.023 eV (−3.4%). The conduction-band bottom is set by our DFT code's gap, so depths below it from VASP's cells would change by as much against VASP's own.", "DD-RSH-CAM's share of exact exchange comes from the electronic permittivity in r²SCAN, and wasn't made self-consistent. Fitted to the screening in the random-phase approximation on r²SCAN's bands, its inverse range is 1.16 Å⁻¹.", "Spin–orbit coupling closes the host's gap in r²SCAN, or nearly does, and may invert its bands, so that gap's change may understate how far the edges move.", "The search can still miss a lower structure. In 91 settled defects of a random sample, twelve further random starting structures at each charge that they held lowered the least energy at some Fermi level by over 0.1 eV in 11, in r²SCAN's first supercell. The median of those falls was 0.4 eV (17% of the gap), and the largest 1.9 eV. Counting unstable charges too, 27 of 424 states fell by over 0.1 eV. This record's values include no such further random structures.", "At a charge of 0, the stage with random starts replaced the search's earlier state, for a gain of under 0.5 eV. That earlier state didn't go on to any larger supercell or hybrid, where it could be the lower. ", "To scale any error here, 0.1 eV is 12% of this crystal's gap in HSE06. The tests and other runs of ours that the methods' notes cite mostly used earlier builds of the programs."], "on r²SCAN+rVV10": ["Aligned by the mean electrostatic potential, HSE06's valence-band top lies 0.18 eV below r²SCAN+rVV10's, and its conduction-band bottom level with r²SCAN+rVV10's, whose gap is 0.66 eV with the supercell's settings. Unless it is said below, a deep level stays put while those edges move, so its depth changes by that edge's shift.", "With r²SCAN+rVV10, VASP also relaxed the states that are stable or nearly so in a larger supercell, of 95 atoms whose images lie 15.2 Å apart, and corrected them likewise. That changed their energies by +0.02 eV at 0 and −0.11 eV at −2. In that cell they and the perfect crystal were last relaxed with four k-points in place of one, which by itself changed their energies by up to 0.20 eV. The results include those changes, while the structures are the first cell's. Any other charge takes the change of the nearest one that was repeated. Counting from the valence-band top, the first cell alone gave (0/−2) at 0.04 eV. A still larger cell might move the formation energy by up to as much again, either way.", "The level (0/−1) is shallow: no deeper state of its hole was found by a search that began in PBEsol, and a hydrogen-like model with a calculated band mass of 0.22 free-electron masses binds it by under 0.01 eV. The level (−1/−2) is shallow: no deeper state of its hole was found by a search that began in PBEsol, and a hydrogen-like model with a calculated band mass of 0.22 free-electron masses binds it by under 0.01 eV.", "At a charge of −2, it has 6 Te at 2.94 to 3.30 Å, where Bi had 6 Te at 3.06 to 3.26 Å.", "At a charge of 0 it or the atoms near it can rearrange, but the best such structure that was found misses being stable by 0.06 eV where it comes nearest: it has 5 Te at 2.89 to 3.32 Å, where Bi had 6 Te at 3.06 to 3.26 Å (of which 1 Te is now 4.16 Å away), and lies 0.5 Å off the site, and two Te have formed a bond of 2.78 Å.", "With the Fermi level less than 0.25 eV below the conduction-band bottom its energy is below zero, so it would form until it had pushed the Fermi level back.", "The chemical potentials rest on energies at 0 K in r²SCAN+rVV10, by our DFT code, of the elements, the host and any competing phases, each relaxed within its symmetry and searched for lower magnetic states in small cells. Those phases were picked from lists of known and predicted crystals by earlier calculations and learned potentials' estimates, so one may have been missed. Unmeasured cells that seem to be only the host with a little of the guest weren't counted."], "on HSE06": ["Our DFT code then relaxed the perfect cell and three of the defect's structures in HSE06, on the same lattice but without dispersion forces. The perfect cell's atoms moved by up to 0.03 Å, which gained 0.03 eV, and the defect's structures were given the same moves beforehand. The valence-band top and the gap of 0.86 eV are HSE06's by our DFT code for the crystal's own cell, whose atoms were relaxed likewise, but on a k-mesh and with its symmetry kept. That widened the gap by 0.02 eV.", "A carrier that is widely spread in r²SCAN isn't shown to be localised in the hybrid. In so small a cell such a hole's exchange with itself and the size correction tend to make its level too deep, and it may really be shallow. The levels beside a charge of 0 aren't settled.", "At each structure's end our DFT code searched for a lower electronic state, with the net spin free. The atoms were held in that search, so it can miss a state that is lower only once they have moved. For the states that count it found none more than 0.03 eV lower.", "With r²SCAN+rVV10, VASP also relaxed the states that are stable or nearly so in a larger supercell, of 95 atoms whose images lie 15.2 Å apart, and corrected them likewise. That changed their energies by +0.02 eV at 0 and −0.11 eV at −2. In that cell they and the perfect crystal were last relaxed with four k-points in place of one, which by itself changed their energies by up to 0.20 eV. HSE06 wasn't run in that cell, and its energies at those charges are given the same changes. Any other charge takes the change of the nearest one that was repeated.", "As the Fermi level rises through the gap, the defect's charge seems to go from 0 to −2. (0/−2) isn't settled, and came out 0.05 eV above the valence-band top and 0.82 eV below the conduction-band bottom. It takes more than one electron at once, but there the charge −1 lies 0.04 eV higher by a hydrogen-like estimate, so near that a negative U isn't shown. No positive state was found to be stable in the gap.", "Counting from the valence-band top, the study from r²SCAN+rVV10's energies, in HSE06's gap of 0.84 eV on r²SCAN's structure, has (0/−1) shallow, under 0.01 eV from the valence-band top by a hydrogen-like model; (−1/−2) shallow, under 0.01 eV from the valence-band top by a hydrogen-like model.", "At a charge of −2, it has 6 Te at 2.93 to 3.30 Å, where Bi had 6 Te at 3.05 to 3.25 Å. At a charge of 0, it has 5 Te at 2.88 to 3.31 Å, where Bi had 6 Te at 3.05 to 3.25 Å (of which 1 Te is now 4.20 Å away), and lies 0.5 Å off the site, and one Te atom has moved 0.7 Å away from the defect's site, and two Te have formed a bond of 2.73 Å.", "In HSE06 some of the charge is in a band at a charge of −1, so that state is left out.", "The defect's own relaxation in HSE06 gained 0.04 eV at 0 and 0.01 eV at −2.", "This Li has no valence electron left to give once the defect's charge is −2, so at 0 the further holes are on the host's atoms."], "on DD-RSH-CAM": ["Our DFT code then relaxed the perfect cell and three of the defect's structures in DD-RSH-CAM, on the same lattice but without dispersion forces. The perfect cell's atoms hardly moved. The valence-band top and the gap of 0.70 eV are DD-RSH-CAM's by our DFT code for the crystal's own cell, whose atoms were relaxed likewise, but on a k-mesh and with its symmetry kept. That hardly changed the gap. DD-RSH-CAM's share of exact exchange falls from 100% at short range to 4% at long range, which is the inverse of the crystal's electronic permittivity, and is half way between at 0.4 Å.", "At each structure's end our DFT code searched for a lower electronic state, with the net spin free. The atoms were held in that search, so it can miss a state that is lower only once they have moved. For the states that count it found none more than 0.03 eV lower.", "With r²SCAN+rVV10, VASP also relaxed the states that are stable or nearly so in a larger supercell, of 95 atoms whose images lie 15.2 Å apart, and corrected them likewise. That changed their energies by +0.02 eV at 0 and −0.11 eV at −2. In that cell they and the perfect crystal were last relaxed with four k-points in place of one, which by itself changed their energies by up to 0.20 eV. DD-RSH-CAM wasn't run in that cell, and its energies at those charges are given the same changes. Any other charge takes the change of the nearest one that was repeated.", "As the Fermi level rises through the gap, the defect's charge goes from 0 to −1, then −2. (0/−1) is shallow: no deeper state of its hole was found, and a hydrogen-like model with a calculated band mass of 0.22 free-electron masses binds it by under 0.01 eV. (−1/−2) is shallow: no deeper state of its hole was found, and a hydrogen-like model with a calculated band mass of 0.22 free-electron masses binds it by under 0.01 eV. No positive state was found to be stable in the gap.", "Counting from the valence-band top, the study from r²SCAN+rVV10's energies, in HSE06's gap of 0.8 eV, has (0/−1) shallow, under 0.01 eV from the valence-band top by a hydrogen-like model; (−1/−2) shallow, under 0.01 eV from the valence-band top by a hydrogen-like model.", "At a charge of −2, it has 6 Te at 2.94 to 3.30 Å, where Bi had 6 Te at 3.06 to 3.26 Å.", "At a charge of 0 it can rearrange, but the best such structure that was found misses being stable by 0.17 eV where it comes nearest: it has 5 Te at 2.88 to 3.31 Å, where Bi had 6 Te at 3.06 to 3.26 Å (of which 1 Te is now 4.17 Å away), and lies 0.5 Å off the site, and two Te have formed a bond of 2.75 Å.", "In DD-RSH-CAM some of the charge is in a band at a charge of −1, so that state is left out.", "The defect's own relaxation in DD-RSH-CAM gained 0.01 eV at 0 and 0.00 eV at −2.", "These further numbers aren't settled. A state at a charge of −1 isn't counted, since some of the charge is in a band. If it is counted, then by DD-RSH-CAM's own states, at 0, −1 and −2, (−1/−2) lies 0.25 eV inside the valence band. The energy of so spread a hole depends on the cell. At its one k-point, the perfect crystal's highest filled level lies 0.32 eV below the valence-band top, and the hole gains up to 0.07 eV by exchange with itself.", "A shallow level's depth isn't the hybrid's own, since the model takes the mass and permittivity that the study in r²SCAN used."]}, "run_times": ["HSE06 single point, with a search for lower states, in our DFT code (50 atoms): 454 s on 8 vCPUs (Intel Xeon).", "HSE06 relaxation, with a search for lower states, in our DFT code, 4 runs (50 atoms): 214 to 694 s each on 8 vCPUs (AMD EPYC, Intel Xeon).", "HSE06 band edges of the host in our DFT code, 2 runs (5 atoms): 8 to 13 s each on 16 vCPUs (AMD EPYC, Intel Xeon).", "HSE06 relaxation of the host's own cell in our DFT code (5 atoms): 56 s on 8 vCPUs (Intel Xeon).", "DD-RSH-CAM single point, with a search for lower states, in our DFT code (50 atoms): 578 s on 8 vCPUs (Intel Xeon).", "DD-RSH-CAM relaxation, with a search for lower states, in our DFT code, 4 runs (50 atoms): 166 to 710 s each on 8 vCPUs (Intel Xeon).", "DD-RSH-CAM band edges of the host in our DFT code (5 atoms): 8 s on 16 vCPUs (AMD EPYC).", "DD-RSH-CAM relaxation of the host's own cell in our DFT code (5 atoms): 15 s on 8 vCPUs (AMD EPYC).", "HSE06 single point of a reference in our DFT code, 2 runs (1 to 2 atoms): 7 to 16 s each on 8 vCPUs (AMD EPYC).", "r²SCAN+rVV10 single point, with a search for lower states, in our DFT code, 2 runs (50 atoms): 38 to 136 s each on 8 vCPUs (AMD EPYC, Intel Xeon).", "r²SCAN+rVV10 single point of a reference in our DFT code, 2 runs (1 to 2 atoms): 6 to 7 s each on 8 vCPUs (Intel Xeon)."]}